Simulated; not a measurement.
{"formula": "Np2H2SeS", "space_group": "P-3m1", "property": "relaxed structure and formation energy", "method": {"name": "r²SCAN", "program": "dft", "known_error": "On compounds of Pa to Cm in our tests, with or without rVV10, it missed over 50 measured formation enthalpies by 0.07 to 0.08 eV per atom and 147 volumes by 2.2% on average."}, "notes": ["A learned potential took the relaxation's first steps, and DFT finished it. No distortion of lower symmetry was looked for, except any that an order of spins or orbitals brings, so the crystal may be unstable against one.", "The values with spin–orbit coupling rest on a further run, with no atom moved and the spins started along c. All the others leave it out. With Pa to Cm we haven't tested the coupling's effect on the formation energy against measurement, and it can differ much between functionals and between programs.", "The hull is built from a list of measured and predicted phases of these elements, in the same method. Most of those were relaxed by a learned potential and then loosely by DFT, which in a few left the potential's cell as it was.", "In our tests the cohesive energies of Th to Cm missed by up to 1 eV per atom.", "The formation energy leaves out zero-point energy, which matters with so much hydrogen.", "Our list of phases has no other structure of this formula, so none was compared.", "A partly filled 5f shell has several states in r²SCAN, and a calculation can end in one that is up to 0.1 eV per atom above the lowest, with another gap and another ranking of the magnetic orders.", "The moments on neptunium are the spins alone, without the orbital moment, which opposes the spin and is usually as large or larger. The real moments on neptunium, and their order, may be quite different, or they may vanish.", "Neptunium has no stable isotope, so this crystal is radioactive.", "Its two gaps alone don't show whether spin–orbit coupling has inverted the bands.", "With spin–orbit coupling a gap in r²SCAN is usually too narrow, unless the bands are inverted, so it needn't be nearer the real one than the gap without.", "r²SCAN can choose the wrong magnetic order, or give one to a crystal that really has none."], "structure": {"cell": {"a": 3.946, "c": 7.704}, "sites": [["Np", "2d", "1/3", "2/3", 0.2616], ["H", "2d", "1/3", "2/3", 0.739], ["Se", "1a", 0, 0, 0], ["S", "1b", 0, 0, 0.5]], "relaxed_in": "r²SCAN", "before_relaxation": {"source": "a calculated one from the Alexandria database", "left_out_as_compressed": true, "compared_with": "the relaxed cell, which is over 3% larger"}}, "values": {"formation_energy_eV_per_atom": -1.529, "energy_above_hull_meV_per_atom": 0, "cohesive_energy_eV_per_atom": 4.67, "band_gap_eV": 0.37, "gap_is_direct": false, "least_direct_gap_eV": 0.39, "density_g_per_cm3": 9.38, "volume_Å3_per_atom": 17.31, "magnetic_order": "antiferromagnetic", "kind_of_order_is_decided_in_this_method": true, "net_moment_μB_per_formula_unit": 0.0, "formation_energy_with_spin_orbit_eV_per_atom": -1.466, "band_gap_with_spin_orbit_eV": 0.21, "dimensions_of_bonding": 3, "is_polar": false, "nearest_neighbours_Å": {"Np–H": 2.28, "Np–S": 2.93, "H–Se": 3.04}, "neighbours": {"Np": "3 H at 2.28 Å, 3 S at 2.93 Å and 3 Se at 3.04 Å", "H": "3 Np at 2.28 Å", "Se": "6 H at 3.04 Å and 6 Np at 3.04 Å", "S": "6 Np at 2.93 Å"}, "shortest_distances_of_other_pairs_Å": {"Np–Np": 3.95}, "lowest_mixture_of_other_formulas": [{"formula": "NpHS", "space_group": "P-6m2", "share_of_atoms": 0.5, "formation_energy_eV_per_atom": -1.575, "structure_is_from": "Alexandria"}, {"formula": "NpHSe", "space_group": "P-6m2", "share_of_atoms": 0.5, "formation_energy_eV_per_atom": -1.474, "structure_is_from": "Alexandria"}], "energy_above_that_mixture_meV_per_atom": -5}, "notes_on_the_results": {"notes": ["Through its 3 H, 3 Se and 3 S, Np shares faces with 6 Np, edges with 6 Np, and corners with 6 Np.", "The formation energy is relative to α-Np, H₂ molecules, trigonal Se and orthorhombic S₈.", "Its gap is called direct or indirect in the zone of the magnetic cell, which is twice as large as the crystal's primitive cell and folds its bands. r²SCAN puts the filled 5f levels of neptunium too high and the empty ones too low, so the real gap may be much wider than r²SCAN's."]}, "run_times": {"relaxation_and_ground_state": ["The learned potential PET-OMat, first guess at the structure, which DFT may not use (6 atoms): 7 s on 4 vCPUs (Intel Xeon).", "r²SCAN single point, 7 runs (spin-polarised): from 14 s (6 atoms, 108 k-points) to 57 s (6 atoms, 1,125 k-points) on 4 vCPUs (AMD EPYC), summing to 4.0 min.", "r²SCAN single point, 6 runs (12 atoms, spin-polarised, light settings): from 11 s (288 k-points) to 1.8 min (250 k-points) on 16 vCPUs, summing to 3.8 min.", "r²SCAN relaxation, 2 runs (spin-polarised): 35 s (12 atoms, 144 k-points, 6 steps) and 54 s (6 atoms, 450 k-points, 7 steps) on 16 vCPUs (AMD EPYC).", "r²SCAN single point with band energies, 2 runs (12 atoms, 225 k-points, spin-polarised): 14 s (bands at 19 k-points) and 21 s (bands at 96 k-points) on 16 vCPUs (AMD EPYC).", "r²SCAN single point with band energies (12 atoms, 98 k-points, bands at 10 k-points, spin-polarised): 43 s on 4 vCPUs (Intel Xeon).", "r²SCAN+SOC single point with band energies, 2 runs (12 atoms, 98 k-points): 63 s (bands at 10 k-points) and 2.3 min (with a search for the band edges over many further k-points) on 16 vCPUs (AMD EPYC).", "Together these used 2.8 vCPU-hours."]}}